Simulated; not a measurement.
{"formula": "YPd4As2", "space_group": "Cmmm", "property": "optical response and colour of a metal", "method": {"name": "r²SCAN", "program": "dft", "known_error": "In our tests on 21 metals, its reflectance near 633 nm missed the measured one by 4 percentage points in the median, but by 19 to 28 in copper, TiN and AuAl₂, and in an earlier test by 38 in VN."}, "notes": ["The spectrum is that of independent particles, without local fields or spin–orbit coupling. The free electrons' damping isn't calculated, but taken as 0.1 eV. The transitions between bands are smeared by 0.1 eV, and their lifetimes, which would smooth peaks and dips, are left out.", "A reflectance is a flat surface's at normal incidence, and the colour is that of its mirror reflection in daylight. They and ε are means over polarisations. The film is free-standing and has that mean ε, and the sunlight is AM1.5G. The sphere is far smaller than the wavelength, and a value for a range is a mean over photon energy.", "The lowest plasmon is taken as the first energy at which ε₁ rises through zero with an ε₂ under 2, or under 5 if that zero is sharp. The strongest peak of energy loss can lie far higher. Over 8 eV ε₁ often grazes zero, so the plasmon can be many eV wide, and another zero could have counted. Its energy hasn't been tested against measurement."], "caution": "The crystal's structure or ground state is in some doubt; see the notes after the results.", "values": {"unscreened_plasma_energy_of_free_electrons_eV": 4.54, "least_unscreened_plasma_energy_over_polarisations_eV": 4.44, "polarisation_of_plasmon_and_onset": "none, as they are those of the mean ε", "lowest_plasmon_eV": 13.6, "interband_onset_eV": null, "reflectance_percent": {"450 nm": 47, "550 nm": 51, "633 nm": 54, "650 nm": 55}, "permittivity_at_633_nm": {"ε1": -1.4, "ε2": 17}, "interband_ε2": {"0.5 eV": 56, "0.75 eV": 37, "1 eV": 29, "1.25 eV": 22, "1.5 eV": 17, "2 eV": 17, "3 eV": 12, "5 eV": 6.1}, "plasmonic_quality_−ε1/ε2_at_633_nm": 0.08, "colour_CIELAB": {"L*": 77, "a*": 1, "b*": 4, "C*": 4}, "sunlight_absorbed_by_an_opaque_piece_percent": 42, "daylight_through_a_10_nm_film_percent": 29, "width_of_hyperbolic_range_eV": 0.0, "absorption_of_a_small_sphere_in_water_um2_per_um3": {"400 to 700 nm": 19, "700 to 1350 nm": 6.2}, "mean_interband_ε2_from_800_to_2500_nm": 31}, "structure": {"cell": {"a": 4.306, "b": 13.101, "c": 4.35}, "sites": [["Y", "2a", 0, 0, 0], ["Pd", "4i", 0, 0.3235, 0], ["Pd", "4j", 0, 0.1785, 0.5], ["As", "4j", 0, 0.4062, 0.5]], "relaxed_in": "r²SCAN", "starting_structure": "a calculated one from the Alexandria database"}, "ground_state": {"method": "r²SCAN", "program": "dft", "energy_above_hull_meV_per_atom": 80, "magnetic_order": "none"}, "notes_on_the_results": {"notes": ["The free electrons' plasma energy is 4.54 eV (4.7 along a, 4.5 along b and 4.4 along c). The mean ε₁ first rises through zero at 3.97 eV, but with an ε₂ of 6.8 that is too damped to count as a plasmon. The lowest zero that is sharp, or has little loss, is the plasmon at 13.60 eV.", "The mean ε₂ of the transitions between bands is already over 1 at 0.3 eV, the lowest energy that is looked at, so no onset is given. A clear window, in which it stays under 1 just above the plasmon, is looked for only where the plasmon lies under 5 eV.", "At 633 nm, by axis, ε is −1.1 + 14i along a, −6.7 + 12i along b and 3.5 + 25i along c. Depending on the polarisation, it reflects 49% along a, 59% along b and 55% along c, a contrast of 10 points.", "The absorption of a small sphere of it in water has no strong, clear peak between 0.5 and 5 eV, but rises to 55 μm² per μm³ by 5 eV. The sphere's plasmon needs ε₁ near −3.5 and a small ε₂.", "From 6.12 eV to 8 eV, the highest that is looked at, ε₁ is negative for one polarisation and positive for another, and that is the widest of several such stretches. But to count as hyperbolic it has to be larger in size than ε₂ in both, and no such range is 0.05 eV wide. Within that stretch it comes nearest at 7.00 eV, where ε is 0.79 + 6.0i along a, −0.89 + 6.2i along b and 0.45 + 5.6i along c.", "The remaining notes are on the crystal's structure and ground state.", "Another structure of this formula, one built by analogy with a form of YNi₄As₂, in space group P4_2/mnm, lies 71 meV per atom below the crystal."]}, "run_times": {"this_property": ["r²SCAN single point with independent-particle optics (7 atoms, 480 k-points, 240-point k-mesh for the optics, 120 bands, k·p interpolation between the k-points): 2.5 min on 4 vCPUs (Intel Xeon)."]}}